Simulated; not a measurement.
{"formula": "C11H10N2O6", "space_group": "P-1", "property": "spin–orbit splittings at the band edges", "method": {"name": "r²SCAN with spin–orbit coupling", "program": "dft", "known_error": "In our tests on 11 semiconductors with no atom heavier than tellurium, r²SCAN's split-off energies were typically 5% under the measured ones (in Carrier and Wei, arXiv:cond-mat/0403409), while its gaps are usually too narrow, and its spin splittings have had only one test against measurement (Sakano et al., arXiv:1205.3005)."}, "notes": ["The bands, and so the gap, were made self-consistent with spin–orbit coupling, with no atom moved.", "The crystal has an inversion, which with time reversal keeps every level twofold, so no band's spins are split.", "Coordinates of k are in the reciprocal axes of the conventional cell.", "The remaining notes are on the crystal's structure and ground state.", "In a crystal of molecules, the gap in r²SCAN+rVV10 was typically 35 to 45% narrower than by G₀W₀ in our tests."], "structure": {"cell": {"a": 7.46, "b": 7.418, "c": 10.007, "alpha": 99.45, "beta": 103.43, "gamma": 94.75}, "sites": [["C", "2i", -0.0015, 0.4199, 0.2326], ["C", "2i", 0.0186, 0.3133, 0.5995], ["C", "2i", 0.0284, 0.094, 0.2133], ["C", "2i", 0.0821, 0.5491, 0.3556], ["C", "2i", 0.1347, 0.9395, 0.1704], ["C", "2i", 0.1759, 0.5667, 0.8479], ["C", "2i", 0.1955, 0.3078, 0.6809], ["C", "2i", 0.2467, 0.3007, 0.1391], ["C", "2i", 0.2755, 0.4274, 0.8061], ["C", "2i", 0.3372, 0.1338, 0.0942], ["C", "2i", 0.3484, 0.6704, 0.5399], ["H", "2i", 0.0361, 0.7863, 0.4963], ["H", "2i", 0.0389, 0.8121, 0.1351], ["H", "2i", 0.2341, 0.6681, 0.9426], ["H", "2i", 0.2415, 0.9247, 0.2627], ["H", "2i", 0.2715, 0.6858, 0.6206], ["H", "2i", 0.3666, 0.801, 0.5048], ["H", "2i", 0.4141, 0.4178, 0.8646], ["H", "2i", 0.3824, 0.1528, 0.0006], ["H", "2i", 0.4603, 0.1267, 0.178], ["H", "2i", 0.4827, 0.6265, 0.5801], ["O", "2i", 0.1003, 0.926, 0.7336], ["O", "2i", 0.2142, 0.9684, 0.059], ["O", "2i", 0.2539, 0.5274, 0.4238], ["O", "2i", 0.2548, 0.0961, 0.5055], ["O", "2i", 0.3018, 0.4552, 0.1298], ["O", "2i", 0.4465, 0.1427, 0.7101], ["N", "2i", 0.0929, 0.2674, 0.1924], ["N", "2i", 0.3062, 0.1719, 0.6289]], "relaxed_in": "r²SCAN+rVV10", "starting_structure": "a measured one from the Crystallography Open Database"}, "values": {"r²SCAN_gap_without_the_coupling_eV": 2.49, "r²SCAN_gap_with_the_coupling_eV": 2.49, "valence_top_at": "zone-boundary point k = (0, 0, 0.5)", "conduction_bottom_at": "zone-boundary point k = (0.5, −0.5, 0)", "valence_spin_splitting_meV": 0, "valence_spin_splitting_coefficient_α_eV_Å": 0, "conduction_spin_splitting_meV": 0, "conduction_spin_splitting_coefficient_α_eV_Å": 0}, "ground_state": {"method": "r²SCAN+rVV10", "program": "dft", "energy_above_hull_meV_per_atom": 377, "magnetic_order": "none"}, "notes_on_the_results": {"notes": ["Without the coupling, neither edge is a threefold level that lies clear of the other bands, so no split-off energy is given.", "The remaining notes are on the crystal's structure and ground state.", "Its volume ends 5% smaller than in the measured structure from which it began. The calculation leaves out thermal and zero-point expansion."]}, "run_times": {"this_property": ["r²SCAN single point, 2 runs (58 atoms): 8 s (18 k-points) and 13 s (96 k-points) on 16 vCPUs.", "r²SCAN single point with band energies, 2 runs (58 atoms, 18 k-points): 18 s (bands at 30 k-points) and 40 s (bands at 108 k-points) on 16 vCPUs (Intel Xeon).", "r²SCAN+SOC single point with band energies (58 atoms, 18 k-points, with a search for the band edges over many further k-points): 17 s on 16 vCPUs (AMD EPYC).", "Together these used 26 vCPU-minutes."]}}